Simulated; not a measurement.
{"formula": "RbMgF3", "space_group": "P6_3/mmc", "property": "point defect", "of": {"defect": "interstitial Rb"}, "method": {"name": "r²SCAN supercell at one k-point, searched from several starting structures in PBEsol, relaxed in VASP, given its energies by single points in our DFT code, corrected for its size, and set against HSE06's band edges", "program": "VASP 6.6.1 for the supercells' structures, with our DFT code for their energies, our DFT code for the band edges and the permittivity, and pydefect 0.10.1 for the correction", "known_error": "This sort of defect wasn't checked systematically, but donors' levels deeper than 0.1 eV were 0.4 eV from measured ones on average, and anion vacancies' 0.6 eV; formation energies were 0.5 eV off for Schottky and Frenkel pairs, nearly all in halides, and a like calculation of neutral oxygen vacancies was 0.8 eV off. All those tests but the oxygen vacancies' had VASP's energies for the supercells, and not our DFT code's. The cells weren't relaxed again in our DFT code, which would usually change the energies only slightly."}, "notes": ["Charges from +1 to −1 were calculated, in a supercell of 90 atoms whose images lie 10.1 Å apart. There, at one mean-value k-point, away from Γ, VASP relaxed seven defect structures with PBEsol, and then, with r²SCAN, the best at each charge that the defect held. A relaxation stops, often at its first step in the second functional, once it is predicted to gain under 4 meV more in the first or 8 meV in the second, and that gain is counted. One that runs out of steps may have up to 50 meV left. The size correction (after Kumagai and Oba) uses a static permittivity of 5.6 to 6.0 by axis.", "Only its likeliest places were calculated, so a lower one may have been missed. Only the nearest neighbours are listed, so longer bonds may be left out. HSE06 often makes so wide a gap too narrow, by a few tenths of an eV or, in the widest, by over 2 eV, so levels may lie further from one edge or both than is given, and one just inside the true gap may be missed. The edges' error also passes into the formation energies of charged states, and of those with a shallow or localised carrier.", "The remaining notes are on the crystal's structure and ground state.", "The gap of a halide in r²SCAN is typically 25 to 35% too narrow, by our tests."], "caution": "Some of these results are doubtful; see the notes after them.", "values": {"host_band_gap_eV": 9.3, "stable_charges": null, "transition_levels": [{"charges": "+1/0", "above_valence_band_eV": null, "below_conduction_band_eV": null}], "formation_energy_with_fermi_level_at_valence_band_top_eV": {"+1": -2.48, "0": null}, "formation_energy_with_fermi_level_in_mid_gap_eV": 2.16, "growth_for_these_energies": {"favours_the_defect": "most", "chemical_potentials_from_elements_at_0_K_eV": {"Rb": -0.06}, "in_equilibrium_with": ["elemental Mg", "solid Rb₄Mg₃F₁₀ from Alexandria"]}, "opposite_growth": {"chemical_potentials_from_elements_at_0_K_eV": {"Rb": -5.09}, "in_equilibrium_with": ["F₂ gas at 1000 K and 1 bar", "solid MgF₂ from the Materials Project"], "adds_to_formation_energy_eV": 5.02}}, "structure": {"cell": {"a": 5.827, "c": 14.191}, "sites": [["Rb", "2b", 0, 0, 0.25], ["Rb", "4f", "1/3", "2/3", 0.0977], ["Mg", "2a", 0, 0, 0], ["Mg", "4f", "1/3", "2/3", 0.6528], ["F", "6h", 0.5202, 0.0404, 0.25], ["F", "12k", 0.1659, 0.3318, 0.5797]], "relaxed_in": "r²SCAN", "starting_structure": "a calculated one from the Materials Project"}, "ground_state": {"method": "r²SCAN", "program": "our DFT code", "energy_above_hull_meV_per_atom": 0, "magnetic_order": "none"}, "notes_on_the_results": {"notes": ["Aligned by the mean electrostatic potential, HSE06's valence-band top lies 1.10 eV below r²SCAN's, and its conduction-band bottom 0.19 eV above r²SCAN's, whose gap is 8.00 eV with the supercell's settings. Unless it is said below, a deep level stays put while those edges move, so its depth changes by that edge's shift.", "The formation energies and levels are from single points in our DFT code with r²SCAN, at the same k-point, on the structures that VASP relaxed: the perfect cell's and the defect's at a charge of +1. The elements' energies are our DFT code's too, as the chemical potentials are. The structures, the spins, the orbitals that decide which states count, the trapped electron's binding and the band masses are VASP's. So are r²SCAN's own gap and band edges above.", "The level (+1/0) isn't settled: at a charge of 0, the search for a trapped electron found only one that has at most a quarter of its orbital on any one atom, and whose depth this method can't give. Such a carrier can still be a small polaron that one atom shares with its neighbours. By r²SCAN or r²SCAN+rVV10, with the self-interaction taken out, most that we examined had over two thirds of their orbital on seven atoms. It isn't known whether the defect can turn negative.", "At a charge of +1, it has 3 F at 2.31 to 2.74 Å and 1 Rb at 2.75 Å, and one Rb atom has moved 1.0 Å away from it.", "From its element at 0 K, whatever else that would form, it costs 0.06 eV less.", "These further numbers aren't settled. At a charge of 0 the search for a trapped electron found one that is bound by 0.96 eV, but only 20% of it lies on its leading atom. The distortion that traps the electron costs 1.99 eV, so that its light would peak at 6.35 eV.", "A separate search, for the crystal's doping limits, found this defect lower, with a formation energy at the valence-band top of −3.14 eV at a charge of +2 (for a charged state, that is VASP's energy plus the two codes' difference in this study). So which charges are stable isn't settled, nor is any level or energy that this undercuts.", "These numbers aren't settled, and are only for information. The charges that came out stable are +1 and 0. With the Fermi level at the valence-band top, the formation energy came out at 6.61 eV or less at a charge of 0. A bound isn't a run's energy, but that of the next charge with a weakly bound carrier added.", "F₂ is taken as no richer than at 1000 K and 1 bar, and all else is at 0 K. With the Fermi level less than 2.48 eV above the valence-band top its energy is below zero, so it would form until it had pushed the Fermi level back.", "Another form of this crystal is 4 meV per atom lower, so this one may be unstable to a distortion that this supercell can't hold."]}, "run_times": {"this_property": ["Our DFT code, r²SCAN single point (30 atoms, 32 k-points): 17 s on 4 vCPUs (AMD EPYC).", "Our DFT code, HSE06 single point (30 atoms, 32 k-points): 97 s on 16 vCPUs (AMD EPYC).", "Our DFT code, r²SCAN single point with band energies (30 atoms, 50 k-points, bands at 4 k-points): 20 s on 4 vCPUs (AMD EPYC).", "Our DFT code, r²SCAN DFPT Γ-point phonons, permittivity and Born charges with their ground state (30 atoms, 32 k-points, further k-points of its own for the field's response): 47 s on 16 vCPUs (AMD EPYC).", "pydefect, finite-size charge corrections, 12 runs: 2 to 3 s each on 4 vCPUs (AMD EPYC), summing to 28 s.", "Our DFT code, r²SCAN single point, 2 runs (1 k-point): 21 s (90 atoms) and 67 s (91 atoms, charged cell) on 4 vCPUs (Intel Xeon).", "Its runs, timed or not, include those on the perfect crystal, and any on an element, but not those behind its hull of competing phases."]}}